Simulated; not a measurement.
{"formula": "Sc3Fe4Ge4", "space_group": "Immm", "property": "magnetic ground state among collinear orders", "method": {"name": "r²SCAN", "program": "dft", "known_error": "On metals of V to Ni other than oxides and halides in our tests, it told rightly whether a magnet has a net moment or is an antiferromagnet in 82 of 96, made strong magnets' net moments 14% too large on average, and gave moments to 13 of 22 that have no magnetic order. Its competing phases and elements may have used any of our builds. Put on one zero, their energies agreed within 0.13 meV per atom in nine of ten, but about one magnetic run in fifty ended in another state."}, "notes": ["The moments are spins alone, and a site's is that within a sphere whose radius is about 0.4 of its atom's shortest bond.", "A label such as Sc2 counts that element's sites, in the structure's order.", "r²SCAN puts the magnetic metals Cr, Fe and Co too low in energy beside many of their compounds, so one that has been made can seem unstable, most of all where that element is among its competing phases.", "Plain r²SCAN's moments in the antiferromagnetic metals that we tested were about right where the measured ones are large, but 1 to 2 μB too high where those are about 2 μB or less. Plain r²SCAN also gives moments, small or large, to many metals that have no magnetic order."], "caution": "Some of these results are doubtful; see the notes after them.", "structure": {"cell": {"a": 4.028, "b": 6.714, "c": 12.929}, "sites": [["Sc", "2a", 0, 0, 0], ["Sc", "4j", 0.5, 0, 0.375], ["Fe", "8l", 0, 0.3198, 0.6764], ["Ge", "4h", 0, 0.1966, 0.5], ["Ge", "4i", 0, 0, 0.2249]], "relaxed_in": "r²SCAN", "starting_structure": "a calculated one, made by putting other elements into a structure from the Materials Project or the Crystallography Open Database and relaxing it with the learned potential PET-OMat"}, "values": {"magnetic_order": "antiferromagnetic", "kind_of_order_is_decided_in_this_method": true, "net_moment_μB_per_formula_unit": 0.0, "site_moments_μB": {"Sc2": [0.07, -0.07], "Fe": [2.55, -2.55]}, "list_of_orders": [{"order": "the ground state's order (spins opposed in none of the Fe–Fe pairs at 2.51 Å, half at 2.78 Å, all at 4.28 Å, half at 4.30 Å and all at 4.71 Å)", "energy_meV_per_magnetic_atom": -21}, {"order": "spins opposed in none of the Fe–Fe pairs at 2.51 Å, none at 2.78 Å, none at 4.28 Å, none at 4.30 Å and all at 4.71 Å", "energy_meV_per_magnetic_atom": -17.9}, {"order": "spins opposed in none of the Fe–Fe pairs at 2.51 Å, half at 2.78 Å, all at 4.28 Å, half at 4.30 Å and none at 4.71 Å", "energy_meV_per_magnetic_atom": -8.0}, {"order": "parallel spins", "energy_meV_per_magnetic_atom": 0}, {"order": "spins opposed in all of the Fe–Fe pairs at 2.51 Å, none at 2.78 Å, all at 4.28 Å, all at 4.30 Å and all at 4.71 Å", "energy_meV_per_magnetic_atom": 107}]}, "ground_state": {"method": "r²SCAN", "program": "dft", "energy_above_hull_meV_per_atom": 27}, "notes_on_the_results": {"notes": ["By their coarse meshes of k-points, the list's energies can be several meV off.", "Spins are parallel out to 2.42 Å, and opposed in half of the Fe–Fe pairs at 2.93 Å and in all at 4.03 Å.", "This is the lowest state found from 18 collinear starts. The list's distances and energies, per Fe, are from rougher runs with fewer k-points, on the structure relaxed from parallel spins. With the two compared states relaxed and with the full k-points, this state lies 50 meV per Fe below parallel spins. The list leaves out further states, from +20 up.", "In its magnetic order, a distortion shifts atoms by up to 0.01 Å, which is averaged out in the structure that is given."]}}